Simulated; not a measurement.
{"material": "amorphous Al₅₉Ti₃₂Hf₉ oxide", "family": "amorphous high-κ oxides", "design": {"base": "Al", "second": "Ti", "second_percent": 32, "third": "Hf", "third_percent": 9, "fourth": null, "fourth_percent": 0, "nitrogen": 0}, "nominal_atomic_percent": {"Al": 21.81, "Hf": 3.33, "O": 63.03, "Ti": 11.83}, "method": "One cell of this glass, which learned potentials quenched from the melt and DFT then relaxed. One cell's values scatter about the glass's. Springs kept the hot anions from pairing. So fast a quench leaves more disorder than a real glass has, and the composition may really crystallise or unmix. VASP then calculated the cells in r²SCAN+rVV10 at one k-point, without spin. A cell counts as relaxed if no force is over 0.15 eV/Å. A learned potential proposes how the ions follow a strain or a field, and directions in which it slides are pinned. That can leave one cell's modulus a fifth too high. The moduli are Voigt's averages, an upper bound. Neighbours are counted within 1.32 times the cation's usual distance to its three nearest anions, and their means are over the cations. The mean bond length averages each kind of bond's median. The formation energy is from the elements' crystals and molecules, whose runs had their own cutoff and k-meshes, with no correction. The electrons' responses are plain r²SCAN's. The spectrum is of independent electrons on a finer mesh, with the empty bands raised by HSE06's shift. Tauc's line is fitted where α is 30,000 to 200,000 per cm, and no gap is given where it ends well below the cells' lowest transitions. The index is at 633 nm, from ε∞ in a finite field, with that spectrum's dispersion.", "check_against_measurements": {"summary": "Against measurements on dense films and bulk glasses of oxides and oxynitrides, this method's mean error, and its root-mean-square error in a change, were: density 1% low and 5% (45 cases); Young's modulus 18% low and 21% (29 cases); index 1% high and 3% (34 cases); dielectric constant κ 3% low and 37% (76 cases); Tauc gap 13% low and 23% (31 cases, and 1 with no value). Over amorphous materials of all sorts, they were 1% high and 2% for 50 bond lengths, and 1% high and 13% for 53 coordination numbers. No formation energy or thermal conductivity was compared.", "properties": {"density": {"bar": "met", "least_change_taken_as_resolved": "12%"}, "Young's modulus": {"bar": "missed, with an error in a change of 21% (23% among films), against a bar of 11% and 64% for predicting no change", "least_change_taken_as_resolved": "26%"}, "refractive index": {"bar": "missed, with an error in a change of 4.1% among films, against a bar of 3.5% and 19% for predicting no change", "least_change_taken_as_resolved": "7%"}, "dielectric constant κ": {"bar": "missed, with an error in a change of 37% (45% among films), against a bar of 15% and 90% for predicting no change", "least_change_taken_as_resolved": "57%"}, "Tauc gap": {"bar": "missed, with an error in a change of 23%, against a bar of 9% and 39% for predicting no change", "least_change_taken_as_resolved": "26%"}, "mean bond length": {"bar": "missed, with an error in a change of 2.7% among films, against a bar of 2% and 22% for predicting no change", "least_change_taken_as_resolved": "4%"}, "mean coordination number": {"bar": "missed, with an error in a change of 13% (15% among films), against a bar of 10% and 69% for predicting no change", "least_change_taken_as_resolved": "17%"}}}, "atoms_in_the_cell": {"Al": 22, "Hf": 3, "O": 63, "Ti": 12}, "density_g_per_cm3": 3.851, "youngs_modulus_gpa": 153.313, "mean_coordination": 5.108, "mean_bond_length_angstrom": 1.888, "formation_energy_ev_per_atom": -3.287, "static_dielectric_constant": 12.012, "refractive_index": 1.911, "tauc_gap_ev": 4.329, "bulk_modulus_gpa": 120.813, "shear_modulus_gpa": 59.493, "electronic_dielectric_constant": 3.528, "hse06_gap_between_levels_at_gamma_ev": 4.47, "failures": [], "structure_from_the_learned_potential": {"cubic_cell_side_angstrom": 10.529, "positions_angstrom": {"Al": [[7.335, 3.749, 1.461], [5.815, 2.329, 6.694], [2.77, 2.593, 7.916], [2.184, 3.744, 10.345], [0.485, 8.94, 1.722], [2.811, 6.853, 0.546], [7.859, 7.033, 7.961], [2.072, 5.589, 7.588], [3.647, 5.703, 5.168], [3.056, 7.588, 3.268], [6.48, 6.754, 10.518], [6.548, 6.953, 5.394], [2.693, 8.477, 8.93], [7.007, 1.046, 0.524], [4.647, 9.343, 1.083], [7.871, 9.137, 0.137], [3.32, 8.965, 6.017], [0.744, 9.501, 4.381], [8.505, 8.915, 4.063], [4.738, 6.979, 8.033], [8.286, 4.371, 6.496], [8.769, 0.627, 2.619]], "Hf": [[5.843, 10.339, 4.361], [3.283, 1.87, 5.031], [10.389, 7.604, 9.591]], "O": [[3.879, 8.593, 7.614], [6.901, 0.953, 6.957], [6.329, 7.358, 7.124], [0.084, 5.27, 2.942], [8.715, 2.926, 7.811], [3.462, 1.779, 2.779], [8.057, 6.024, 5.52], [3.674, 7.659, 4.902], [1.489, 8.395, 3.201], [7.719, 4.538, 3.097], [2.752, 4.221, 8.644], [5.242, 0.613, 0.754], [6.829, 8.547, 4.747], [0.407, 4.637, 7.525], [6.515, 5.195, 0.742], [9.795, 8.962, 5.317], [5.478, 5.784, 4.633], [10.343, 1.04, 10.351], [1.497, 10.521, 1.474], [8.752, 3.739, 0.146], [5.459, 1.861, 4.798], [1.12, 9.522, 8.77], [1.863, 5.373, 5.727], [1.593, 0.58, 4.288], [8.314, 5.358, 7.978], [5.754, 3.209, 2.523], [4.942, 9.749, 2.815], [3.958, 3.431, 0.218], [1.579, 9.201, 6.01], [6.363, 2.727, 0.161], [9.942, 9.721, 2.997], [4.089, 1.992, 6.963], [1.335, 7.835, 0.518], [0.503, 3.404, 9.797], [3.244, 9.665, 10.249], [1.654, 3.214, 4.014], [3.808, 5.942, 6.98], [9.65, 8.854, 0.479], [1.468, 2.975, 1.404], [5.782, 3.314, 8.237], [10.06, 5.809, 10.021], [9.568, 4.088, 5.244], [1.488, 7.129, 8.309], [4.032, 10.403, 5.362], [2.408, 1.712, 9.403], [1.728, 2.433, 6.481], [4.05, 3.863, 4.898], [7.696, 10.2, 1.518], [5.746, 5.951, 9.116], [6.091, 8.429, 0.432], [8.678, 7.305, 3.273], [6.806, 3.631, 5.856], [8.088, 2.028, 1.67], [10.22, 1.748, 2.588], [9.73, 0.318, 7.281], [7.68, 0.201, 9.596], [2.22, 5.248, 0.852], [3.787, 7.756, 1.693], [3.658, 7.104, 9.586], [2.898, 5.798, 3.385], [9.363, 8.029, 7.775], [7.87, 0.158, 4.057], [7.927, 7.521, 9.697]], "Ti": [[8.943, 5.621, 3.828], [1.502, 1.452, 2.688], [10.067, 2.517, 0.756], [4.648, 2.234, 1.439], [0.764, 3.913, 5.799], [1.641, 0.255, 10.091], [10.486, 9.279, 7.017], [5.496, 4.118, 9.723], [9.642, 4.349, 9.067], [1.667, 4.603, 2.669], [8.29, 1.154, 8.02], [5.817, 3.901, 4.289]]}}, "structure_relaxed_by_dft": {"cubic_cell_side_angstrom": 10.535, "positions_angstrom": {"Al": [[7.338, 3.753, 1.46], [5.826, 2.328, 6.695], [2.779, 2.587, 7.922], [2.192, 3.749, 10.355], [0.487, 8.948, 1.725], [2.816, 6.854, 0.553], [7.864, 7.034, 7.963], [2.069, 5.587, 7.591], [3.647, 5.7, 5.173], [3.056, 7.596, 3.278], [6.486, 6.763, 10.528], [6.553, 6.949, 5.389], [2.697, 8.479, 8.941], [7.014, 1.053, 0.522], [4.648, 9.349, 1.085], [7.874, 9.148, 0.137], [3.322, 8.973, 6.022], [0.737, 9.514, 4.387], [8.503, 8.931, 4.066], [4.738, 6.979, 8.036], [8.291, 4.368, 6.499], [8.772, 0.638, 2.624]], "Hf": [[5.847, 10.349, 4.372], [3.278, 1.875, 5.033], [10.389, 7.604, 9.605]], "O": [[3.878, 8.592, 7.619], [6.904, 0.94, 6.946], [6.331, 7.35, 7.122], [0.079, 5.266, 2.935], [8.724, 2.924, 7.798], [3.461, 1.791, 2.782], [8.066, 6.027, 5.527], [3.679, 7.661, 4.911], [1.484, 8.399, 3.21], [7.74, 4.531, 3.091], [2.741, 4.216, 8.647], [5.249, 0.616, 0.751], [6.828, 8.55, 4.749], [0.403, 4.637, 7.526], [6.527, 5.199, 0.74], [9.792, 8.985, 5.323], [5.478, 5.776, 4.632], [10.368, 1.036, 10.361], [1.499, 10.526, 1.479], [8.751, 3.736, 0.137], [5.463, 1.871, 4.799], [1.129, 9.525, 8.777], [1.86, 5.372, 5.732], [1.586, 0.587, 4.287], [8.315, 5.355, 7.988], [5.743, 3.22, 2.518], [4.942, 9.771, 2.816], [3.968, 3.433, 0.211], [1.579, 9.209, 6.013], [6.365, 2.735, 0.168], [9.943, 9.733, 3.0], [4.101, 2.003, 6.962], [1.339, 7.843, 0.517], [0.508, 3.41, 9.818], [3.246, 9.669, 10.268], [1.647, 3.221, 4.012], [3.805, 5.936, 6.988], [9.657, 8.865, 0.482], [1.477, 2.974, 1.406], [5.805, 3.313, 8.241], [10.068, 5.803, 10.031], [9.571, 4.092, 5.246], [1.484, 7.126, 8.324], [4.029, 10.416, 5.367], [2.416, 1.711, 9.414], [1.742, 2.436, 6.483], [4.048, 3.867, 4.901], [7.705, 10.214, 1.519], [5.754, 5.959, 9.123], [6.097, 8.439, 0.433], [8.689, 7.31, 3.287], [6.81, 3.63, 5.86], [8.089, 2.039, 1.672], [10.225, 1.751, 2.576], [9.732, 0.313, 7.305], [7.692, 0.21, 9.599], [2.224, 5.248, 0.854], [3.786, 7.765, 1.702], [3.662, 7.104, 9.597], [2.893, 5.807, 3.392], [9.379, 8.015, 7.771], [7.867, 0.173, 4.062], [7.935, 7.531, 9.699]], "Ti": [[8.954, 5.624, 3.829], [1.503, 1.457, 2.688], [10.07, 2.519, 0.752], [4.64, 2.225, 1.437], [0.763, 3.913, 5.801], [1.64, 0.25, 10.097], [10.493, 9.278, 7.02], [5.514, 4.127, 9.721], [9.65, 4.353, 9.068], [1.67, 4.606, 2.671], [8.286, 1.154, 8.014], [5.813, 3.893, 4.289]]}}, "run_times": ["melt and quench on the learned potential PET-MAD-S 1.6 (with VASP's single points, to correct its pressure), 6 runs (100 to 103 atoms): 4,283 to 4,564 s each on 4 vCPUs (Intel Xeon).", "r²SCAN+rVV10 relaxation in VASP, 6 runs (100 to 103 atoms): 285 to 967 s each on 16 vCPUs (AMD EPYC, Intel Xeon).", "r²SCAN response to a field in VASP, 4 runs (100 to 103 atoms): 946 to 1,555 s each on 16 vCPUs (AMD EPYC, Intel Xeon).", "r²SCAN+rVV10 force constants in VASP, 4 runs (100 to 103 atoms): 434 to 680 s each on 16 vCPUs (Intel Xeon).", "r²SCAN+rVV10 elastic constants in VASP, 6 runs (100 to 103 atoms): 912 to 1,249 s each on 16 vCPUs (AMD EPYC, Intel Xeon).", "HSE06 levels in VASP, 4 runs (100 to 103 atoms): 165 to 231 s each on 16 vCPUs (AMD EPYC, Intel Xeon).", "r²SCAN optical spectrum in VASP, 4 runs (100 to 103 atoms): 403 to 657 s each on 16 vCPUs (AMD EPYC, Intel Xeon)."]}